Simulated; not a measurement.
{"formula": "Sr3HfRuO7", "space_group": "I4mm", "property": "Mössbauer parameters", "of": {"nucleus": "99Ru"}, "method": {"name": "r²SCAN", "program": "dft", "known_error": "In our tests its isomer shifts missed 11 measured ones by 0.06 mm/s on average, of a range of 1.9."}, "notes": ["The parameters are for atoms at rest. Velocities are for the γ ray of 89.4 keV. The coupling is eQVzz, for the excited level's tabulated quadrupole moment Q of +231 mb (Stone, IAEA, INDC(NDS)-0833, 2021).", "The hyperfine field rests on the calculated magnetic order, leaves out its orbital and dipolar parts, which can be as large, and isn't given as a value. In our tests on two oxides, with parallel spins, it was 0.9 and 2.9 times the measured one.", "The isomer shift is against Ru metal, from the density at the nucleus by a straight line that is fitted to the measured shifts of 11 sites. Four of those are complex ions, which we calculated in salts of our own choice. We haven't compared this nucleus's calculated couplings with measured ones.", "Spin–orbit coupling is left out, which can move the gradients at and beside Hf. In our tests it moved some heavy elements' by next to nothing, and Bi's in Bi₂Se₃ by over half.", "The gradients are those of the magnetic state, whose order, uneven filling of the orbitals or slight distortion can give a site a gradient or an asymmetry that the structure's symmetry forbids.", "The gradient at Ru depends on how its open d shell is filled, which spin–orbit coupling, left out here, can change. In our tests on four salts of Fe with nearly degenerate d orbitals, the splittings were mostly 1.6 to 3 times too large.", "The remaining notes are on the crystal's structure and ground state.", "Without a U, r²SCAN can turn an insulating oxide or halide with moments into a metal.", "The magnetic orders were compared without spin–orbit coupling, which is strong on Ru, and can change which is lowest.", "r²SCAN can give a metal moments that are too large, or that the real one lacks, and can choose the wrong order."], "caution": "Some of these results are doubtful; see the notes after them.", "structure": {"cell": {"a": 4.024, "c": 20.653}, "sites": [["Sr", "2a", 0, 0, 0], ["Sr", "2a", 0, 0, 0.1782], ["Sr", "2a", 0, 0, 0.3708], ["Hf", "2a", 0, 0, 0.7814], ["Ru", "2a", 0, 0, 0.5836], ["O", "2a", 0, 0, 0.4873], ["O", "2a", 0, 0, 0.6801], ["O", "2a", 0, 0, 0.8821], ["O", "4b", 0, 0.5, 0.0855], ["O", "4b", 0, 0.5, 0.28]], "relaxed_in": "r²SCAN", "starting_structure": "a calculated one, made by putting other elements into a structure from the Materials Project or the Crystallography Open Database and relaxing it with the learned potential PET-OMat"}, "values": {"sites": {"Ru": {"isomer_shift_mm_per_s": -0.35, "quadrupole_coupling_mm_per_s": -0.63, "Vzz_1e21_V_per_m2": -8.08, "asymmetry": 0, "Vzz_axis": "along c (towards a neighbouring O)", "contact_hyperfine_field_T": null}}}, "ground_state": {"method": "r²SCAN", "program": "dft", "energy_above_hull_meV_per_atom": 44, "magnetic_order": "ferromagnetic", "kind_of_order_is_decided_in_this_method": false}, "notes_on_the_results": {"notes": ["At Ru, a coarser mesh of k-points changes the quadrupole coupling by 0.09 mm/s.", "At Ru the calculation gives a contact hyperfine field of −36.8 T, counted as positive along the crystal's net spin moment.", "By Löwdin's projections, Ru's d orbitals hold 6.23 electrons, and dxy + dx²−y² − (dxz + dyz)/2 − dz² is +0.02, with z along the axis of Vzz. These counts move charge from anions to cations, so they compare only between sites with like neighbours, and to about 0.03 electron. A positive imbalance makes Vzz more positive, but uneven p orbitals, which aren't counted, often outweigh it.", "The remaining notes are on the crystal's structure and ground state.", "The magnetic order is undecided, since the lowest states are too close to rank with confidence."]}, "run_times": {"this_property": ["r²SCAN single point with electric field gradients, 2 runs (12 atoms, spin-polarised): 56 s (560 k-points) and 1.9 min (1,152 k-points) on 16 vCPUs (AMD EPYC).", "r²SCAN single point (12 atoms, 560 k-points, spin-polarised): 3.9 min on 16 vCPUs (AMD EPYC).", "Together these used 1.8 vCPU-hours."]}}